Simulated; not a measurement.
{"formula": "CuNiSe2", "space_group": "P-1", "property": "magnetic moments under pressure", "method": {"name": "r²SCAN, from cells of slightly less and more volume with the shape and atoms relaxed, at 0 K", "program": "dft", "known_error": "In our tests of r²SCAN on three strongly magnetic metals, the net moment's fall with pressure was within 12% of the measured one in two of them, but three times too small in YFe₂, and in 29 crystals whose d ln m/d ln V was 1 or more, another meta-GGA found no magnetic order in half, and typically differed by a factor of two in the rest."}, "notes": ["The remaining notes are on the crystal's structure and ground state.", "Without a U, r²SCAN can turn an insulating sulfide or selenide with moments into a metal, as r²SCAN did GaV₄S₈ in our tests, though most such metals had no gap in HSE06 either."], "caution": "Some of these results are doubtful; see the notes after them.", "structure": {"cell": {"a": 3.974, "b": 6.114, "c": 6.201, "alpha": 102.29, "beta": 95.37, "gamma": 99.6}, "sites": [["Cu", "2i", 0.0029, 0.12, 0.203], ["Ni", "2i", 0.3307, 0.5304, 0.2342], ["Se", "2i", 0.1275, 0.2844, 0.8735], ["Se", "2i", 0.4317, 0.7419, 0.6079]], "relaxed_in": "r²SCAN", "starting_structure": "a calculated one from the Alexandria database"}, "values": {"log_moment_slope_with_log_volume": null, "hydrostatic_bulk_modulus_GPa": 58.2}, "ground_state": {"method": "r²SCAN", "program": "dft", "energy_above_hull_meV_per_atom": 33, "magnetic_order": "antiferromagnetic"}, "notes_on_the_results": {"notes": ["With 2% less and more volume (steps of 0.02 in ln V), and the shape and atoms relaxed, in the same magnetic order, the pressure changes by +1.07 and −1.26 GPa, which is a bulk modulus of 58.2 GPa. Each 1% of volume changes a by 0.01%, b by 0.54% and c by 0.50%, and the angles too.", "The integral of the spin density's size, which is 0.19 μB per atom, changes by −42.97% when squeezed and by +19.50% when stretched. Those make no single slope, as where the spin state changes. The squeezed side alone gives a d ln m/d ln V of 21.48 and the stretched side 9.75, and neither counts as a result.", "The remaining notes are on the crystal's structure and ground state.", "DFT often gives a metal weak moments that the real one lacks, so this one's may not be real."]}, "run_times": {"this_property": ["r²SCAN relaxation in a fixed cell, 13 runs (16 atoms, 392 k-points, spin-polarised): from 75 s to 7.5 min (both of those: 4 steps) on 16 vCPUs, summing to 51 min."]}}